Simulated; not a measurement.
{"formula": "SrBiCuSe3", "space_group": "P2_1/m", "property": "effective masses", "method": {"name": "r²SCAN+rVV10 without spin–orbit coupling or phonons, as the bare bands' conductivity masses, averaged over each edge's carriers at 300 K", "program": "The DFT code and BoltzTraP2 26.3.1"}, "notes": ["A carrier's mass is the harmonic mean over directions.", "The distance to the next band is the least at one k-point, among the states within 0.1 eV of the edge.", "Spin–orbit coupling on its heavy atoms can change the masses markedly.", "Values are capped at 50 mₑ. A heavier mass is only rough, and the interpolation's noise can make it far too light.", "Coordinates of k are in the reciprocal axes of the conventional cell.", "The remaining notes are on the crystal's structure and ground state.", "The ground state's two gaps alone don't show whether spin–orbit coupling has inverted the bands.", "r²SCAN+rVV10 puts Cu's and Ag's filled d levels too high, so such a compound's gap is typically 0.6 to 1.1 eV too narrow, and can close.", "With spin–orbit coupling a gap in r²SCAN+rVV10 is usually too narrow, unless the bands are inverted, so it needn't be nearer the real one than the gap without."], "caution": "Some of these results are doubtful; see the notes after them.", "values": {"electron_mass_mₑ": 0.34, "electron_masses_by_direction_mₑ": {"along b": 0.15, "along a": 0.44, "normal to the ab plane": 12}, "electron_density_of_states_mass_mₑ": 0.88, "effective_density_of_conduction_states_at_300_K_per_cm3": 2.1e+19, "conduction_bottom_at": "near k = (0.5, 0, −0.2)", "distance_to_the_next_conduction_band_eV": 0.32, "hole_mass_mₑ": 1.3, "hole_masses_by_direction_mₑ": {"along b": 0.43, "at 2° from [10−1]": "over 50", "along [101]": "over 50"}, "hole_density_of_states_mass_mₑ": 4.5, "effective_density_of_valence_states_at_300_K_per_cm3": 2.4e+20, "valence_top_at": "zone-boundary point k = (0, 0, 0.5)", "distance_to_the_next_valence_band_eV": 0.25}, "structure": {"cell": {"a": 8.704, "b": 4.108, "c": 8.971, "beta": 102.7}, "sites": [["Sr", "2e", 0.1774, 0.25, 0.2408], ["Bi", "2e", 0.6671, 0.25, 0.1624], ["Cu", "2e", 0.0724, 0.25, 0.5751], ["Se", "2e", 0.1025, 0.25, 0.8668], ["Se", "2e", 0.5707, 0.25, 0.8261], ["Se", "2e", 0.7842, 0.25, 0.4894]], "relaxed_in": "r²SCAN+rVV10", "starting_structure": "a calculated one from the Alexandria database"}, "ground_state": {"method": "r²SCAN+rVV10", "program": "dft", "energy_above_hull_meV_per_atom": 25, "magnetic_order": "none"}, "notes_on_the_results": {"notes": ["Holes, whose edge lies at the zone-boundary point k = (0, 0, 0.5): 0.43 mₑ along b, 55 at 2° from [10−1] and 81 along [101], with a harmonic mean of 1.28. Their density-of-states mass, with all bands and valleys, is 4.48 mₑ. At the edge's own wavevector, the next band lies 0.41 eV lower. Among the states within 0.1 eV of the edge, that vertical distance falls to about 0.25 eV."], "on_the_method": {"known_error": "Spin–orbit coupling takes much of this crystal's gap, so these masses can be far off, which our tests don't cover."}}, "run_times": {"this_property": ["r²SCAN+rVV10 single point with band energies, 6 runs (12 atoms, 72 k-points): from 13 s (bands at 164 k-points) to 26 s (bands at 320 k-points) on 16 vCPUs (AMD EPYC), summing to 2.0 min.", "r²SCAN+rVV10 single point with band energies (12 atoms, 72 k-points, bands at 1 k-point): 21 s on 4 vCPUs (AMD EPYC).", "BoltzTraP2, band interpolation and Boltzmann transport (12 atoms, 4 bands, 701 irreducible k-points): 17 s on 4 vCPUs (Intel Xeon).", "Together these used 34 vCPU-minutes."]}}